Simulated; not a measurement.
{"formula": "La4NiTe3", "space_group": "Cmmm", "property": "band gap", "method": {"name": "HSE06, without phonons or spin–orbit coupling", "program": "dft", "known_error": "In our tests HSE06 closed several narrow gaps, of up to 0.3 eV, and an optical one of 0.75 eV. A zero can also be false where the real crystal has a lower symmetry."}, "notes": ["The calculation keeps the crystal's symmetry, so it could miss a gap that needs orbitals or charges to order, or atoms to pair."], "values": {"band_gap_eV": 0.0, "band_gap_with_spin_orbit_eV": null}, "structure": {"cell": {"a": 9.208, "b": 12.888, "c": 4.322}, "sites": [["La", "4g", 0.2902, 0, 0], ["La", "4j", 0, 0.2556, 0.5], ["Ni", "2c", 0.5, 0, 0.5], ["Te", "2d", 0, 0, 0.5], ["Te", "4e", 0.25, 0.25, 0]], "relaxed_in": "r²SCAN+rVV10", "starting_structure": "a guess, made by putting other elements into a known structure and scaling its cell"}, "ground_state": {"method": "r²SCAN+rVV10", "program": "dft", "energy_above_hull_meV_per_atom": 66, "band_gap_eV": 0.0, "band_gap_with_spin_orbit_eV": 0.0, "magnetic_order": "none"}, "notes_on_the_results": {"notes": ["HSE06 with spin–orbit coupling wasn't run, since so plain a metal would have no gap with it either."]}, "run_times": {"this_property": ["HSE06 single point with band energies (8 atoms, 105 k-points, bands at 13 k-points): 51 s on 16 vCPUs (AMD EPYC).", "HSE06 single point (8 atoms, 105 k-points): 37 s on 16 vCPUs (AMD EPYC).", "Together these used 23 vCPU-minutes."]}}